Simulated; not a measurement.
{"formula": "HgGa4As4Se", "space_group": "R3m", "property": "electronic permittivity and Born charges", "method": {"name": "HSE06 perturbation theory, with the ions held, on the structure from r²SCAN+rVV10", "program": "dft", "known_error": "In our tests of HSE06 on 19 crystals without moments, the electronic permittivity was typically 2% from the measured one, and at worst 35% too low."}, "notes": ["The structure's stability wasn't tested in HSE06.", "The values leave out spin–orbit coupling.", "The remaining notes are on the crystal's structure and ground state.", "Without spin–orbit coupling, a narrow gap in r²SCAN+rVV10 of a compound of Sb, Te, Hg or Tl can be too wide as well as too narrow.", "With spin–orbit coupling a gap in r²SCAN+rVV10 is usually too narrow, so it needn't be nearer the real one than the gap without."], "caution": "Some of these results are doubtful; see the notes after them.", "structure": {"cell": {"a": 4.026, "c": 50.365}, "sites": [["Hg", "3a", 0, 0, 0], ["Ga", "3a", 0, 0, 0.1949], ["Ga", "3a", 0, 0, 0.3992], ["Ga", "3a", 0, 0, 0.5925], ["Ga", "3a", 0, 0, 0.7971], ["As", "3a", 0, 0, 0.0503], ["As", "3a", 0, 0, 0.2436], ["As", "3a", 0, 0, 0.4479], ["As", "3a", 0, 0, 0.8457], ["Se", "3a", 0, 0, 0.6402]], "relaxed_in": "r²SCAN+rVV10", "starting_structure": "a calculated one, made by putting other elements into a structure from the Materials Project or the Crystallography Open Database and relaxing it with the learned potential PET-OMat"}, "values": {"electronic_permittivity": null, "refractive_index": null, "principal_refractive_indices": null, "birefringence": null, "reflectance_below_the_gap": null, "electronic_polarisability_Å3_per_formula_unit": null, "electronic_permittivity_tensor": null, "born_charges_e": null}, "ground_state": {"method": "r²SCAN+rVV10", "program": "dft", "energy_above_hull_meV_per_atom": 17, "magnetic_order": "none"}, "notes_on_the_results": {"notes": ["The numbers that follow are only as calculated, and are too unsure to count as results. The response to a field didn't converge with the k-points of our usual mesh, and no finer one was run.", "Electronic permittivity ε∞, with the ions held: 10.11 in the plane of a and b and 10.28 along c, with a mean of 10.17. Well below the gap and above the vibrations, the mean gives a refractive index of 3.188, and the birefringence is 0.026, with the higher index for a field along c.", "Born charges in e, as means over directions, with their range over an element's sites: Hg +2.46, Ga +2.13 to +2.47, As −2.22 to −1.94, Se −2.87.", "Where the gap without exact exchange is narrow or closed, as it is here, HSE06's electronic permittivity can be far off."]}, "run_times": {"this_property": ["HSE06 single point (10 atoms, 49 k-points): 29 s on 16 vCPUs (AMD EPYC).", "HSE06 DFPT permittivity and Born charges with their ground state (10 atoms, 49 k-points): 16 min on 32 vCPUs (AMD EPYC).", "Together these used 8.4 vCPU-hours."]}}